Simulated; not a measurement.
{"formula": "In2Te5", "space_group": "Cc", "property": "shifts of the vibrations at Γ with pressure", "method": {"name": "harmonic modes at Γ, from force constants by displacements in r²SCAN+rVV10, in cells with 2% less and more volume, with the shape and atoms relaxed", "program": "The DFT code, with our own scripts for the modes and their slopes", "known_error": "In our tests on 14 insulators without moments, half of 62 measured slopes, all under 10 cm⁻¹ per GPa, were met within 0.4, and nine in ten within 1.1."}, "notes": ["A Grüneisen parameter is −d ln ν/d ln V, and a slope is that times the frequency over the bulk modulus, both at zero pressure and 0 K.", "Under 50 cm⁻¹ neither a Grüneisen parameter nor a slope counts as a value, since a small error in the forces can change them much.", "In our tests, two codes' Grüneisen parameters differed by up to 0.15 for lines above 170 cm⁻¹, and mostly by up to 0.4 for those from 90 to 150, and none under 90 was compared. For a line near 90 cm⁻¹ that pressure softens fast, they were −5.9 and −4.4.", "Polar modes are taken at their transverse frequencies.", "The cell's angles change too, so the axes' changes needn't add up to the volume's.", "The values leave out spin–orbit coupling.", "The remaining notes are on the crystal's structure and ground state.", "Without spin–orbit coupling, a narrow gap in r²SCAN+rVV10 of a compound of Sb, Te, Hg or Tl can be too wide as well as too narrow."], "caution": "Some of these results are doubtful; see the notes after them.", "values": {"highest_mode_slope_cm-1_per_GPa": 3.3, "highest_mode_gruneisen_parameter": 0.3, "least_gruneisen_parameter_of_modes_from_50_cm-1": -0.4, "modes": [{"frequency_cm-1": 18, "symmetry": "A″", "allowed_in": "Raman and infrared", "gruneisen_parameter": null, "slope_cm-1_per_GPa": null, "kinetic_energy_and_motion": "Te 65%, In 35%"}, {"frequency_cm-1": 20, "symmetry": "A′", "allowed_in": "Raman and infrared", "gruneisen_parameter": null, "slope_cm-1_per_GPa": null, "kinetic_energy_and_motion": "Te 71%, In 29%"}, {"frequency_cm-1": 32, "symmetry": "A′", "allowed_in": "Raman and infrared", "gruneisen_parameter": null, "slope_cm-1_per_GPa": null, "kinetic_energy_and_motion": "Te 76%, In 24%"}, {"frequency_cm-1": 33, "symmetry": "A′", "allowed_in": "Raman and infrared", "gruneisen_parameter": null, "slope_cm-1_per_GPa": null, "kinetic_energy_and_motion": "Te 67%, In 33%"}, {"frequency_cm-1": 34, "symmetry": "A″", "allowed_in": "Raman and infrared", "gruneisen_parameter": null, "slope_cm-1_per_GPa": null, "kinetic_energy_and_motion": "Te 57%, In 43%"}, {"frequency_cm-1": 36, "symmetry": "A″", "allowed_in": "Raman and infrared", "gruneisen_parameter": null, "slope_cm-1_per_GPa": null, "kinetic_energy_and_motion": "Te 68%, In 32%"}, {"frequency_cm-1": 37, "symmetry": "A′", "allowed_in": "Raman and infrared", "gruneisen_parameter": null, "slope_cm-1_per_GPa": null, "kinetic_energy_and_motion": "Te 81%, In 19%"}, {"frequency_cm-1": 39, "symmetry": "A″", "allowed_in": "Raman and infrared", "gruneisen_parameter": null, "slope_cm-1_per_GPa": null, "kinetic_energy_and_motion": "Te 84%, In 16%"}, {"frequency_cm-1": 40, "symmetry": "A″", "allowed_in": "Raman and infrared", "gruneisen_parameter": null, "slope_cm-1_per_GPa": null, "kinetic_energy_and_motion": "Te 90%"}, {"frequency_cm-1": 48, "symmetry": "A′", "allowed_in": "Raman and infrared", "gruneisen_parameter": null, "slope_cm-1_per_GPa": null, "kinetic_energy_and_motion": "Te 90%; stretches Te–Te"}, {"frequency_cm-1": 51, "symmetry": "A″", "allowed_in": "Raman and infrared", "gruneisen_parameter": -0.4, "slope_cm-1_per_GPa": -1.1, "kinetic_energy_and_motion": "In 53%, Te 47%"}, {"frequency_cm-1": 51, "symmetry": "A′", "allowed_in": "Raman and infrared", "gruneisen_parameter": -0.4, "slope_cm-1_per_GPa": -1.1, "kinetic_energy_and_motion": "Te 50%, In 50%"}, {"frequency_cm-1": 66, "symmetry": "A″", "allowed_in": "Raman and infrared", "gruneisen_parameter": 1.5, "slope_cm-1_per_GPa": 5.5, "kinetic_energy_and_motion": "Te 84%, In 16%; stretches Te–Te"}, {"frequency_cm-1": 66, "symmetry": "A′", "allowed_in": "Raman and infrared", "gruneisen_parameter": -0.2, "slope_cm-1_per_GPa": -0.6, "kinetic_energy_and_motion": "Te 55%, In 45%"}, {"frequency_cm-1": 69, "symmetry": "A″", "allowed_in": "Raman and infrared", "gruneisen_parameter": 1.0, "slope_cm-1_per_GPa": 3.7, "kinetic_energy_and_motion": "Te 72%, In 28%"}, {"frequency_cm-1": 83, "symmetry": "A′", "allowed_in": "Raman and infrared", "gruneisen_parameter": 0.9, "slope_cm-1_per_GPa": 4.1, "kinetic_energy_and_motion": "Te 94%"}, {"frequency_cm-1": 83, "symmetry": "A″", "allowed_in": "Raman and infrared", "gruneisen_parameter": 0.9, "slope_cm-1_per_GPa": 3.9, "kinetic_energy_and_motion": "Te 94%"}, {"frequency_cm-1": 92, "symmetry": "A″", "allowed_in": "Raman and infrared", "gruneisen_parameter": 0.9, "slope_cm-1_per_GPa": 4.6, "kinetic_energy_and_motion": "Te 99%; stretches Te–Te"}, {"frequency_cm-1": 94, "symmetry": "A′", "allowed_in": "Raman and infrared", "gruneisen_parameter": 1.2, "slope_cm-1_per_GPa": 5.9, "kinetic_energy_and_motion": "Te 100%; stretches Te–Te"}, {"frequency_cm-1": 108, "symmetry": "A′", "allowed_in": "Raman and infrared", "gruneisen_parameter": 0.2, "slope_cm-1_per_GPa": 1.1, "kinetic_energy_and_motion": "Te 87%"}, {"frequency_cm-1": 109, "symmetry": "A″", "allowed_in": "Raman and infrared", "gruneisen_parameter": 0.1, "slope_cm-1_per_GPa": 0.9, "kinetic_energy_and_motion": "Te 88%"}, {"frequency_cm-1": 114, "symmetry": "A′", "allowed_in": "Raman and infrared", "gruneisen_parameter": -0.1, "slope_cm-1_per_GPa": -0.9, "kinetic_energy_and_motion": "Te 96%; stretches Te–Te"}, {"frequency_cm-1": 116, "symmetry": "A″", "allowed_in": "Raman and infrared", "gruneisen_parameter": -0.1, "slope_cm-1_per_GPa": -0.8, "kinetic_energy_and_motion": "Te 99%; stretches Te–Te"}, {"frequency_cm-1": 125, "symmetry": "A′", "allowed_in": "Raman and infrared", "gruneisen_parameter": 0.6, "slope_cm-1_per_GPa": 3.9, "kinetic_energy_and_motion": "Te 74%, In 26%; stretches In–Te"}, {"frequency_cm-1": 125, "symmetry": "A″", "allowed_in": "Raman and infrared", "gruneisen_parameter": 0.6, "slope_cm-1_per_GPa": 3.8, "kinetic_energy_and_motion": "Te 69%, In 31%; stretches In–Te"}, {"frequency_cm-1": 130, "symmetry": "A″", "allowed_in": "Raman and infrared", "gruneisen_parameter": 0.4, "slope_cm-1_per_GPa": 2.5, "kinetic_energy_and_motion": "Te 82%, In 18%; stretches In–Te"}, {"frequency_cm-1": 132, "symmetry": "A′", "allowed_in": "Raman and infrared", "gruneisen_parameter": 0.5, "slope_cm-1_per_GPa": 3.6, "kinetic_energy_and_motion": "Te 83%, In 17%; stretches In–Te"}, {"frequency_cm-1": 138, "symmetry": "A′", "allowed_in": "Raman and infrared", "gruneisen_parameter": 0.1, "slope_cm-1_per_GPa": 0.4, "kinetic_energy_and_motion": "Te 87%; stretches Te–Te"}, {"frequency_cm-1": 139, "symmetry": "A″", "allowed_in": "Raman and infrared", "gruneisen_parameter": 0.5, "slope_cm-1_per_GPa": 3.6, "kinetic_energy_and_motion": "Te 51%, In 49%; stretches In–Te"}, {"frequency_cm-1": 139, "symmetry": "A′", "allowed_in": "Raman and infrared", "gruneisen_parameter": 0.4, "slope_cm-1_per_GPa": 2.8, "kinetic_energy_and_motion": "Te 60%, In 40%; stretches In–Te"}, {"frequency_cm-1": 142, "symmetry": "A″", "allowed_in": "Raman and infrared", "gruneisen_parameter": 0.4, "slope_cm-1_per_GPa": 3.2, "kinetic_energy_and_motion": "Te 66%, In 34%; stretches In–Te"}, {"frequency_cm-1": 143, "symmetry": "A′", "allowed_in": "Raman and infrared", "gruneisen_parameter": 0.5, "slope_cm-1_per_GPa": 4.0, "kinetic_energy_and_motion": "Te 55%, In 45%; stretches In–Te"}, {"frequency_cm-1": 143, "symmetry": "A″", "allowed_in": "Raman and infrared", "gruneisen_parameter": 0.3, "slope_cm-1_per_GPa": 2.2, "kinetic_energy_and_motion": "Te 80%, In 20%; stretches Te–Te and In–Te"}, {"frequency_cm-1": 159, "symmetry": "A′", "allowed_in": "Raman and infrared", "gruneisen_parameter": 0.1, "slope_cm-1_per_GPa": 0.7, "kinetic_energy_and_motion": "Te 54%, In 46%; stretches In–Te"}, {"frequency_cm-1": 168, "symmetry": "A″", "allowed_in": "Raman and infrared", "gruneisen_parameter": 0.2, "slope_cm-1_per_GPa": 2.0, "kinetic_energy_and_motion": "Te 57%, In 43%; stretches In–Te"}, {"frequency_cm-1": 193, "symmetry": "A″", "allowed_in": "Raman and infrared", "gruneisen_parameter": 0.38, "slope_cm-1_per_GPa": 4.0, "kinetic_energy_and_motion": "In 57%, Te 43%; stretches In–Te"}, {"frequency_cm-1": 193, "symmetry": "A′", "allowed_in": "Raman and infrared", "gruneisen_parameter": 0.37, "slope_cm-1_per_GPa": 3.9, "kinetic_energy_and_motion": "In 57%, Te 43%; stretches In–Te"}, {"frequency_cm-1": 203, "symmetry": "A″", "allowed_in": "Raman and infrared", "gruneisen_parameter": 0.3, "slope_cm-1_per_GPa": 3.3, "kinetic_energy_and_motion": "In 67%, Te 33%; stretches In–Te"}, {"frequency_cm-1": 204, "symmetry": "A′", "allowed_in": "Raman and infrared", "gruneisen_parameter": 0.3, "slope_cm-1_per_GPa": 3.3, "kinetic_energy_and_motion": "In 67%, Te 33%; stretches In–Te"}], "bulk_modulus_GPa": 18, "percent_change_of_axes_for_1_percent_of_volume": {"a": 0.17, "b": 0.37, "c": 0.46}}, "structure": {"cell": {"a": 4.333, "b": 16.617, "c": 13.64, "beta": 91.17}, "sites": [["In", "4a", 0, 0.0026, 0], ["In", "4a", 0.0111, 0.3845, 0.1692], ["Te", "4a", 0.0116, 0.0102, 0.7115], ["Te", "4a", 0.024, 0.3065, 0.5897], ["Te", "4a", 0.4674, 0.3408, 0.4366], ["Te", "4a", 0.4879, 0.2701, 0.7404], ["Te", "4a", 0.4957, 0.1026, 0.458]], "relaxed_in": "r²SCAN+rVV10", "starting_structure": "a calculated one from the Materials Project"}, "ground_state": {"method": "r²SCAN+rVV10", "program": "dft", "energy_above_hull_meV_per_atom": 0, "magnetic_order": "none"}, "notes_on_the_results": {"notes": ["The lowest frequency is too near zero to tell whether the crystal would distort, since for such a vibration a real one under 20 cm⁻¹ can't be told from an imaginary one.", "A separate calculation of its harmonic spectrum, by frozen waves, found no imaginary mode at its own wavevectors."]}, "run_times": {"this_property": ["r²SCAN+rVV10 relaxation in a fixed cell, 7 runs (14 atoms, 96 k-points): from 51 s (4 steps) to 2.5 min (7 steps) on 16 vCPUs (Intel Xeon), summing to 12 min.", "r²SCAN+rVV10 finite-difference Γ-point phonons with their ground state, 4 runs (14 atoms): from 13 min (81 k-points) to 24 min (180 k-points) on 16 vCPUs (Intel Xeon), summing to 80 min.", "Together these used 25 vCPU-hours."]}}